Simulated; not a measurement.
{"formula": "PtAlCrO6", "space_group": "P4_2nm", "property": "orbital make-up of the electronic states", "method": {"name": "r²SCAN, with Löwdin's projections of the states", "program": "our DFT code", "known_error": "In our tests on 61 crystals, our DFT code and VASP agreed within 0.05 eV on a centre and 1 point on a share nine times in ten, but another choice of orbitals often changes a share by 10 to 60% of itself, and typically moves a centre by 0.1 eV, or by 0.3 for an early metal's d and 0.7 for a metal's p."}, "notes": ["Our DFT code projects the states on free atoms' orbitals, made orthogonal by Löwdin's method, and our own script averages over energy, so counts and shares are approximate.", "A shell's centre is the mean energy of the middle 80% of its filled states, over all its element's atoms, and its marks are the means around their 10% and 90% points. Its count includes its share of the bonds, so a formally empty shell has one too.", "What a shell has below the lowest energy that is counted, as in the 2s bands of N, O and F, is left out, so its count can be short.", "Energies are from the Fermi level, and states are counted down to −12 eV. A shell may have gaps between its marks, so its centre is a mean and needn't be a level. Weight in a distant band can pull a mark far out, and the centre too.", "Densities of states are of both spins, and are converged to about 5%, except beside narrow peaks and in dips. Those at the Fermi level are averaged over about 0.1 eV, so beside a steep edge they take in its tail.", "The rest of the states lies in shells that aren't named, such as most elements' outer s, or in no orbital, as between the atoms. Most metals' empty p shells aren't projected on, so their neighbours' counts and shares take in part of that weight.", "These states are calculated without spin–orbit coupling, which would split Pt 5d.", "The remaining notes are on the crystal's structure and ground state.", "Without a U, r²SCAN can turn an insulating oxide or halide with moments into a metal.", "r²SCAN can give a metal moments that are too large, or that the real one lacks, and can choose the wrong order."], "structure": {"cell": {"a": 4.428, "c": 8.872}, "sites": [["Pt", "2a", 0, 0, 0], ["Al", "2a", 0, 0, 0.3329], ["Cr", "2a", 0, 0, 0.6645], ["O", "4c", 0.1883, 0.1883, 0.499], ["O", "4c", 0.1996, 0.1996, 0.173], ["O", "4c", 0.1983, 0.1983, 0.8255]], "relaxed_in": "r²SCAN", "starting_structure": "a calculated one from the Alexandria database"}, "values": {"filled_shells": {"Pt 5d": {"electrons_per_atom": 7.4, "centre_eV": -4.47, "lower_mark_eV": -7.4, "upper_mark_eV": -0.9}, "Al 3p": {"electrons_per_atom": 0.6, "centre_eV": -5.16, "lower_mark_eV": -7.5, "upper_mark_eV": -2.0}, "Cr 3d": {"electrons_per_atom": 3.9, "centre_eV": -3.41, "lower_mark_eV": -6.7, "upper_mark_eV": -0.8}, "O 2p": {"electrons_per_atom": 4.9, "centre_eV": -3.91, "lower_mark_eV": -7.0, "upper_mark_eV": -1.2}}, "states_at_the_fermi_level_per_eV_per_atom": 0.089, "mean_states_per_eV_per_atom_in_ranges_from_the_fermi_level": {"−1.5 to 0 eV": 0.51, "−0.3 to 0 eV": 0.12, "0 to 0.3 eV": 0.23, "0 to 1.5 eV": 0.15}, "shares_at_the_fermi_level_percent": {"O 2p": 51, "Cr 3d": 33, "Pt 5d": 13, "the rest": 3}, "states_at_the_fermi_level_per_eV_per_atom_of_its_element": {"Pt 5d": 0.1, "Al 3p": 0.004, "Cr 3d": 0.26, "O 2p": 0.069}}, "ground_state": {"method": "r²SCAN", "program": "our DFT code", "energy_above_hull_meV_per_atom": 21, "magnetic_order": "ferromagnetic"}, "notes_on_the_results": {"notes": ["Within 1.5 eV of the Fermi level the density of states, per eV and atom and averaged over about 0.1 eV, is highest (0.81) at −1.10 eV. Unaveraged, it is under 0.002, as in a gap or a very light band, from about +0.96 to +1.41 eV."]}, "run_times": {"this_property": ["Our DFT code, r²SCAN single point with density of states (18 atoms, 256 k-points, 1,800-point k-mesh for the density of states, spin-polarised): 70 s on 16 vCPUs (AMD EPYC)."]}}